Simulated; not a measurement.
{"formula": "ZrFe3", "space_group": "R-3m", "property": "plasma frequency and Fermi velocity", "method": {"name": "r²SCAN", "program": "The DFT code and BoltzTraP2 26.3.1", "known_error": "In our tests on 28 metals, its plasma frequencies missed the measured ones by 13% in the median and were mostly too high, most of all in the magnets Fe and FeSn, at 1.7 and 2.6 times the measured."}, "notes": ["BoltzTraP2 interpolated the bands from 396 irreducible k-points. The sums over the Fermi surface are at 300 K, without spin–orbit coupling. The plasma frequency is Drude's, unscreened. All electrons are taken to have one mean free path λ, which isn't calculated. Correlations that make electrons heavier are left out.", "These are the figures of the magnetic order that is given, and can change much with that order.", "The remaining notes are on the crystal's structure and ground state.", "r²SCAN puts the magnetic metals Cr, Fe and Co too low in energy beside many of their compounds, so one that has been made can seem unstable, most of all where that element is among its competing phases.", "r²SCAN can give a metal moments that are too large, or that the real one lacks, and can choose the wrong order."], "values": {"plasma_frequency_eV": 3.08, "rms_fermi_velocity_1e5_m_per_s": 3.6, "resistivity_times_mean_free_path_1e-16_ohm_m2": 19.5, "lowest_plasma_frequency_eV": 2.81, "highest_plasma_frequency_eV": 3.21, "resistivity_times_mean_free_path_along_best_axis_1e-16_ohm_m2": 17.8, "resistivity_times_mean_free_path_along_worst_axis_1e-16_ohm_m2": 24.1, "spin_polarisation_of_current_percent": 12}, "structure": {"cell": {"a": 4.97, "c": 24.014}, "sites": [["Zr", "3a", 0, 0, 0], ["Zr", "6c", 0, 0, 0.1418], ["Fe", "3b", 0, 0, 0.5], ["Fe", "6c", 0, 0, 0.3329], ["Fe", "18h", 0.166, 0.834, 0.2502]], "relaxed_in": "r²SCAN", "starting_structure": "a calculated one from the Alexandria database"}, "ground_state": {"method": "r²SCAN", "program": "dft", "energy_above_hull_meV_per_atom": 21, "magnetic_order": "ferrimagnetic"}, "notes_on_the_results": {"notes": ["The plasma frequency is 3.21 eV in the ab plane and 2.81 along c, with a root mean square of 3.08.", "The resistivity times λ is 17.8 × 10⁻¹⁶ Ω m² in the ab plane and 24.1 along c, with a harmonic mean of 19.5.", "The mean plasma frequency is 2.31 eV for the majority spin and 2.04 eV for the minority spin, which add in squares. In these sums the two spins have 0.17 and 0.23 states per eV and atom, with root-mean-square velocities of 4.16 and 3.14 × 10⁵ m/s. With one relaxation time, the current's spin polarisation is 12%, in favour of the majority spin."]}, "run_times": {"this_property": ["r²SCAN single point with band energies, 6 runs (12 atoms, 500 k-points, spin-polarised): from 12 s (bands at 58 k-points) to 90 s (bands at 320 k-points) on 16 vCPUs, summing to 3.4 min.", "BoltzTraP2, band interpolation and Boltzmann transport, 3 runs (12 atoms): from 6 s (13 bands, 58 irreducible k-points) to 7 s (14 bands, 396 irreducible k-points) on 4 vCPUs (AMD EPYC), summing to 19 s.", "Together these used 56 vCPU-minutes."]}}